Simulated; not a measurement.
{"formula": "Ba2YbCu4O8", "space_group": "Cmmm", "property": "plasma frequency and Fermi velocity", "method": {"name": "r²SCAN", "program": "The DFT code and BoltzTraP2 26.3.1", "known_error": "In our tests on 28 metals, its plasma frequencies missed the measured ones by 13% in the median and were mostly too high, most of all in the magnets Fe and FeSn, at 1.7 and 2.6 times the measured."}, "notes": ["BoltzTraP2 interpolated the bands from 397 irreducible k-points. The sums over the Fermi surface are at 300 K, without spin–orbit coupling. The plasma frequency is Drude's, unscreened. All electrons are taken to have one mean free path λ, which isn't calculated. Correlations that make electrons heavier are left out.", "These are the figures of the magnetic order that is given, and can change much with that order.", "The remaining notes are on the crystal's structure and ground state.", "r²SCAN binds trivalent Yb too weakly, by about 0.6 eV for each Yb atom beyond its usual error, and divalent YbCl₂ by 0.4, in our tests against measurement. It also puts Yb's filled 4f levels too high, which narrows the gap of a compound of divalent Yb or closes it.", "r²SCAN can give a metal moments that are too large, or that the real one lacks, and can choose the wrong order."], "caution": "Some of these results are doubtful; see the notes after them.", "values": {"plasma_frequency_eV": 2.39, "rms_fermi_velocity_1e5_m_per_s": 4.21, "resistivity_times_mean_free_path_1e-16_ohm_m2": 38.9, "lowest_plasma_frequency_eV": 0.35, "highest_plasma_frequency_eV": 3.99, "resistivity_times_mean_free_path_along_best_axis_1e-16_ohm_m2": 14.7, "resistivity_times_mean_free_path_along_worst_axis_1e-16_ohm_m2": null}, "structure": {"cell": {"a": 3.843, "b": 27.066, "c": 3.841}, "sites": [["Ba", "4i", 0, 0.1344, 0], ["Yb", "2a", 0, 0, 0], ["Cu", "4j", 0, 0.2873, 0.5], ["Cu", "4j", 0, 0.4404, 0.5], ["O", "4i", 0, 0.4482, 0], ["O", "4j", 0, 0.0515, 0.5], ["O", "4j", 0, 0.2182, 0.5], ["O", "4j", 0, 0.3545, 0.5]], "relaxed_in": "r²SCAN", "starting_structure": "a calculated one from the Materials Project"}, "ground_state": {"method": "r²SCAN", "program": "dft", "energy_above_hull_meV_per_atom": 0, "magnetic_order": "antiferromagnetic"}, "notes_on_the_results": {"notes": ["The plasma frequency is 3.99 eV along a, 1.07 along c and 0.35 along b, with a root mean square of 2.39. On their own k-mesh, these sums have 0.16 states per eV and atom at the Fermi level.", "The resistivity times λ is 14.7 × 10⁻¹⁶ Ω m² along a, 116 along c and 1800 along b, with a harmonic mean of 38.9. A product of over 999 isn't given as a value, since it is only rough, and the k-mesh's noise can make it far too low.", "Its free electrons move almost only along one direction. Such a metal often opens a gap by a Peierls distortion, which needs a larger cell or less symmetry than the relaxation allows.", "The remaining notes are on the crystal's structure and ground state.", "With an open 4f shell on Yb, the crystal may really have a gap: in our tests r²SCAN left none in NaYbS₂, to which HSE06 gave 2.2 eV."]}, "run_times": {"this_property": ["r²SCAN single point with band energies, 8 runs (30 atoms, 242 k-points, spin-polarised): from 8.6 min (bands at 59 k-points) to 16 min (bands at 164 k-points) on 16 vCPUs, summing to 87 min.", "BoltzTraP2, band interpolation and Boltzmann transport, 3 runs (30 atoms, 14 bands): from 3 s (59 irreducible k-points) to 4 s (397 irreducible k-points) on 4 vCPUs, summing to 10 s.", "Together these used 23 vCPU-hours."]}}